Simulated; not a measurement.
{"formula": "Cs3HSe2O8", "space_group": "C2/c", "property": "effective masses", "method": {"name": "r²SCAN without spin–orbit coupling or phonons, as the bare bands' conductivity masses, averaged over each edge's carriers at 300 K", "program": "The DFT code and BoltzTraP2 26.3.1", "known_error": "We have no test on bands as narrow as its holes', whose masses depend strongly on the functional, and whose real carriers often hop as small polarons, while in our tests the electrons' masses of 12 semiconductors were 8% off HSE06's."}, "notes": ["A carrier's mass is the harmonic mean over directions.", "The distance to the next band is the least at one k-point, among the states within 0.1 eV of the edge.", "A density-of-states mass gives the effective density of states at 300 K, and can lie under the conductivity mass where a band isn't parabolic.", "The remaining notes are on the crystal's structure and ground state.", "The gap in r²SCAN is typically 20 to 30% too narrow, by our tests."], "values": {"electron_mass_mₑ": 0.58, "electron_masses_by_direction_mₑ": {"at 5° from the normal to the bc plane": 0.56, "along b": 0.58, "at 5° from c": 0.61}, "electron_density_of_states_mass_mₑ": 0.57, "effective_density_of_conduction_states_at_300_K_per_cm3": 1.1e+19, "conduction_bottom_at": "Γ", "distance_to_the_next_conduction_band_eV": 0.79, "hole_mass_mₑ": 27, "hole_masses_by_direction_mₑ": {"at 16° from [10−1]": 20, "at 6° from [101]": 34, "along b": 34}, "hole_density_of_states_mass_mₑ": 21, "effective_density_of_valence_states_at_300_K_per_cm3": 2.4e+21, "valence_top_at": "Γ", "distance_to_the_next_valence_band_eV": 0.0}, "structure": {"cell": {"a": 16.083, "b": 6.425, "c": 10.975, "beta": 102.67}, "sites": [["Cs", "4e", 0, 0.2515, 0.25], ["Cs", "8f", 0.1903, 0.2784, 0.6526], ["H", "4a", 0, 0, 0], ["Se", "8f", 0.1161, 0.2129, 0.9663], ["O", "8f", 0.0098, 0.1623, 0.9484], ["O", "8f", 0.1243, 0.4329, 0.8958], ["O", "8f", 0.1552, 0.2265, 0.1172], ["O", "8f", 0.156, 0.0166, 0.903]], "relaxed_in": "r²SCAN", "starting_structure": "a calculated one from the Materials Project"}, "ground_state": {"method": "r²SCAN", "program": "dft", "energy_above_hull_meV_per_atom": 0, "magnetic_order": "none"}, "run_times": {"this_property": ["r²SCAN single point with band energies, 5 runs (28 atoms, 24 k-points): from 14 s (bands at 35 k-points) to 48 s (bands at 320 k-points) on 16 vCPUs (AMD EPYC), summing to 2.7 min.", "BoltzTraP2, band interpolation and Boltzmann transport (28 atoms, 14 bands, 372 irreducible k-points): 7 s on 4 vCPUs (AMD EPYC).", "Together these used 44 vCPU-minutes."]}}